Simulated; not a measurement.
{"formula": "Sr2InGa3", "space_group": "Fmmm", "property": "relaxed structure and formation energy", "method": {"name": "r²SCAN", "program": "dft", "known_error": "On alloys and other crystals with few anions or none in our tests, it missed measured formation enthalpies by 0.05 eV per atom and volumes by 1.5% on average. Its competing phases and elements may have used any of our builds. Put on one zero, their energies agreed within 0.13 meV per atom in nine of ten, but about one magnetic run in fifty ended in another state."}, "notes": ["A learned potential took the relaxation's first steps, and DFT finished it. No distortion of lower symmetry was looked for, except any that an order of spins or orbitals brings, so the crystal may be unstable against one.", "The hull is built from a list of measured and predicted phases of these elements, in the same method. Most of those were relaxed by a learned potential and then loosely by DFT, which in a few left the potential's cell as it was.", "The states at the Fermi level are averaged over about 0.1 eV.", "A label such as Sr1 counts that element's sites, in the structure's order.", "The formation energy is relative to fcc Sr (ferromagnetic in r²SCAN, unlike the real metal; the moments lower that metal by about 8 meV per Sr atom), tetragonal In and α-Ga.", "Our list of phases has no other structure of this formula, so none was compared."], "structure": {"cell": {"a": 8.885, "b": 9.63, "c": 15.421}, "sites": [["Sr", "8f", 0.25, 0.25, 0.25], ["Sr", "8h", 0, 0.2503, 0], ["In", "8i", 0, 0, 0.1666], ["Ga", "8i", 0, 0, 0.3389], ["Ga", "16n", 0.2417, 0, 0.4196]], "relaxed_in": "r²SCAN", "before_relaxation": {"source": "a calculated one from the Alexandria database", "space_group": "Fmmm", "cell": {"a": 8.991, "b": 9.633, "c": 15.568}, "sites": [["Sr", "8f", 0.25, 0.25, 0.25], ["Sr", "8h", 0, 0.2502, 0], ["In", "8i", 0, 0, 0.1667], ["Ga", "8i", 0, 0, 0.3389], ["Ga", "16n", 0.242, 0, 0.4196]]}}, "values": {"formation_energy_eV_per_atom": -0.57, "energy_above_hull_meV_per_atom": 37, "cohesive_energy_eV_per_atom": 2.99, "band_gap_eV": 0.0, "states_at_fermi_level_per_eV_per_atom": 0.41, "unenhanced_sommerfeld_coefficient_mJ_per_K2_per_mol_of_atoms": 0.96, "density_g_per_cm3": 5.03, "volume_Å3_per_atom": 27.49, "magnetic_order": "none", "dimensions_of_bonding": 3, "is_polar": false, "nearest_neighbours_Å": {"Ga–Ga": 2.48, "In–Ga": 2.65, "Sr–Ga": 3.45, "Sr–In": 3.52}, "neighbours": {"Sr1": "4 In at 3.52 Å and 8 Ga (4 at 3.55 and 4 at 3.56 Å)", "Sr2": "10 Ga (4 at 3.45, 2 at 3.46 and 4 at 3.55 Å) and 2 In at 3.52 Å", "In": "3 Ga (2 at 2.65 and 1 at 2.66 Å) and 6 Sr at 3.52 Å", "Ga1": "2 Ga at 2.48 Å, 1 In at 2.66 Å and 6 Sr (2 at 3.46 and 4 at 3.55 Å)", "Ga2": "2 Ga at 2.48 Å, 1 In at 2.65 Å and 6 Sr (2 at 3.45, 2 at 3.55 and 2 at 3.56 Å)"}, "lowest_mixture_of_other_formulas": [{"formula": "SrGa2", "space_group": "P6/mmm", "share_of_atoms": 0.75, "formation_energy_eV_per_atom": -0.602, "structure_is_from": "the Materials Project"}, {"formula": "SrIn2", "space_group": "P6_3/mmc", "share_of_atoms": 0.25, "formation_energy_eV_per_atom": -0.621, "structure_is_from": "the Materials Project"}], "energy_above_that_mixture_meV_per_atom": 37}, "notes_on_the_results": {"notes": ["No moments survive from a start with parallel spins."]}, "run_times": {"relaxation_and_ground_state": ["The learned potential PET-MAD, first guess at the structure, which DFT may not use (12 atoms): 11 s on 4 vCPUs (AMD EPYC).", "r²SCAN single point, 2 runs (12 atoms): 15 s (128 k-points, light settings) and 19 s (32 k-points, spin-polarised) on 4 vCPUs (AMD EPYC).", "r²SCAN single point, 2 runs (12 atoms): 8 s (288 k-points) and 8 s (128 k-points, spin-polarised, light settings) on 16 vCPUs (AMD EPYC).", "r²SCAN relaxation (12 atoms, 128 k-points, 5 steps): 12 s on 16 vCPUs (AMD EPYC).", "r²SCAN single point with band energies (12 atoms, 147 k-points, bands at 110 k-points): 10 s on 16 vCPUs (AMD EPYC).", "Together these used 13 vCPU-minutes."]}}